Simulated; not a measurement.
{"formula": "CaFe4O6", "space_group": "Cmcm", "property": "surface energy and band edges", "of": {"face": "(0 0 1)", "termination": "half a plane of O, with Fe at 0.66 Å beneath it as cut"}, "method": {"name": "r²SCAN+U (U = 2.5 eV on Fe) on a slab, with HSE06 for the band edges that are marked so", "program": "dft", "known_error": "Magnets with a gap are untested, and on ten faces of other crystals ionisation energies were on average 0.8 eV too low in r²SCAN and 0.4 eV off in HSE06, and up to 1.7 and 1.1 too low. No slab in those tests had a U."}, "notes": ["Those differ slightly, which adds to the error of any difference between the runs, and can by itself fail a check.", "The slab was started in the crystal's magnetic order, and no other was tried at the face.", "The moments are sizes, for each element's outermost atoms, however deep those lie. Each is within a sphere whose radius is about 0.4 of its atom's shortest bond, so a change in that bond at the face changes the value by that alone.", "The cut leaves half of one plane on each side, and a face that ends in a whole plane can have very different values.", "The cut breaks 32.3 Fe–O (2.07 to 2.20 Å) bonds per nm², for the two new faces together.", "The slab is bare and stoichiometric. A learned potential (PET-OMat) chose its cut and starting positions, from which r²SCAN+U relaxed it, with its middle held. A reconstruction may have been missed.", "The remaining notes are on the crystal's structure and ground state.", "In our tests on oxides, the gap in r²SCAN with a U missed measured ones by 0.5 eV on average, and was about as often too wide as too narrow.", "r²SCAN+U can choose the wrong magnetic order, or give one to a crystal that really has none."], "caution": "Some of these results are doubtful; see the notes after them.", "structure": {"cell": {"a": 3.057, "b": 10.132, "c": 15.07}, "sites": [["Ca", "4c", 0, 0.163, 0.25], ["Fe", "8f", 0, 0.0905, 0.633], ["Fe", "8f", 0, 0.3609, 0.5439], ["O", "4a", 0, 0, 0], ["O", "4c", 0, 0.8326, 0.25], ["O", "8f", 0, 0.2888, 0.085], ["O", "8f", 0, 0.4591, 0.657]], "relaxed_in": "r²SCAN+U (U = 2.5 eV on Fe)", "starting_structure": "a measured one from the Crystallography Open Database", "slab": {"atoms": 176, "thickness_A": 30.1, "surface_cell": {"a": 6.83, "b": 9.17, "gamma": 98.6}}}, "values": {"surface_energy_J_per_m2": 1.17, "ionisation_energy_eV": 4.59, "electron_affinity_eV": 3.59, "ionisation_energy_hse06_eV": 4.72, "electron_affinity_hse06_eV": 3.25, "gap_at_face_eV": 1.0, "tensile_surface_stress_averaged_over_directions_N_per_m": 0.4, "outer_atoms_move_out_from_slab_middle_A": {"O": -0.21}, "moment_within_spheres_of_topmost_atoms_μB": {"Fe": {"least": 3.18, "greatest": 3.75}}, "their_moment_within_spheres_in_the_crystal_μB": {"Fe": 3.35}}, "ground_state": {"method": "r²SCAN+U", "program": "dft", "energy_above_hull_meV_per_atom": 22, "magnetic_order": "antiferromagnetic"}, "notes_on_the_results": {"notes": ["In HSE06 the crystal and the slab may have their open shells in different states, so its band edges are less sure.", "In the slab's middle, the orbitals that have a U started from the crystal's own filling. Near its faces they went on from a thinner slab's, which had started from that too. The free atoms were slightly shaken. Some or all of the outer Fe ions ended in another filling than the crystal's. The outer ions' other fillings weren't searched, and one may lie lower.", "Another cut of this face gives 1.29 J/m², as the mean of its two sides.", "The remaining notes are on the crystal's structure and ground state.", "The lowest calculated mixture of competing phases rests on the fitted energy of Fe, with which that metal's compounds are usually off by 0.1 eV for each of its atoms, and seldom by over 0.3. Alloys and other metal-rich compounds of Fe are left out in r²SCAN+U, and one of them might lower the mixture.", "In its magnetic order, a distortion shifts atoms by up to 0.02 Å, which is averaged out in the structure that is given."]}, "run_times": {"this_property": ["The learned potential PET-OMat, first guess at the structure, which DFT may not use (44 atoms): 12 s on 4 vCPUs (AMD EPYC).", "The learned potential PET-OMat, screening and relaxations of candidate slabs, 5 runs: from 12 s (at most 96 atoms) to 8.6 min (at most 200 atoms, 7 faces) on 16 vCPUs (AMD EPYC), summing to 21 min.", "r²SCAN+U relaxation in a fixed cell, 9 runs (spin-polarised): from 1.7 min (44 atoms, 32 k-points, 6 steps) to 19 min (176 atoms, 6 k-points, cell with vacuum, 9 steps) on 16 vCPUs (AMD EPYC), summing to 66 min.", "r²SCAN+U relaxation in a fixed cell, 2 runs (spin-polarised, cell with vacuum): 25 min (176 atoms, 4 k-points, 9 steps) and 29 min (220 atoms, 6 k-points, 6 steps) on 32 vCPUs (AMD EPYC).", "r²SCAN+U single point, 16 runs (spin-polarised): from 19 s (44 atoms, 32 k-points) to 9.1 min (176 atoms, 9 k-points, cell with vacuum) on 16 vCPUs, summing to 36 min.", "r²SCAN+U single point (220 atoms, 10 k-points, spin-polarised, cell with vacuum): 12 min on 32 vCPUs (AMD EPYC).", "r²SCAN+U single point with band energies (220 atoms, 10 k-points, bands at 17 k-points, spin-polarised, cell with vacuum): 29 min on 32 vCPUs (AMD EPYC).", "r²SCAN+U single point with band energies, 3 runs (spin-polarised): from 10 s (44 atoms, 16 k-points, bands at 1 k-point) to 19 min (176 atoms, 9 k-points, bands at 17 k-points, cell with vacuum) on 16 vCPUs (AMD EPYC), summing to 28 min.", "HSE06 single point with band energies (44 atoms, 16 k-points, bands at 1 k-point, spin-polarised): 94 s on 32 vCPUs (AMD EPYC).", "PBEsol+U single point, 2 runs (44 atoms, 9 k-points, spin-polarised): 20 to 38 s each on 4 vCPUs (Intel Xeon).", "PBEsol+U search for the lowest filling of the orbitals (44 atoms, 9 k-points, spin-polarised, light settings): 65 s on 16 vCPUs (AMD EPYC).", "HSE06 single point with band energies (44 atoms, 16 k-points, bands at 1 k-point, spin-polarised): 14 min on 32 vCPUs (AMD EPYC).", "HSE06 single point, with its SCF unconverged (44 atoms, 12 k-points, spin-polarised, cell with vacuum): 8.2 min on 16 vCPUs (AMD EPYC).", "HSE06 single point, with its SCF unconverged (88 atoms, 4 k-points, spin-polarised, cell with vacuum): 25 min on 32 vCPUs (AMD EPYC).", "HSE06 single point (44 atoms, 12 k-points, spin-polarised, cell with vacuum): 4.8 h on 16 vCPUs (AMD EPYC).", "HSE06 single point (88 atoms, 4 k-points, spin-polarised, cell with vacuum): 3.1 h on 32 vCPUs (AMD EPYC).", "r²SCAN+U relaxation in a fixed cell, with its SCF unconverged (88 atoms, 6 k-points, spin-polarised, cell with vacuum): 28 min on 16 vCPUs (AMD EPYC).", "r²SCAN+U relaxation in a fixed cell (88 atoms, 6 k-points, spin-polarised, cell with vacuum, 10 steps): 2.7 h on 32 vCPUs (AMD EPYC).", "Together these used 386 vCPU-hours.", "These runs were for 4 cuts of its faces together."]}}